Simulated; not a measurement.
{"formula": "Sc4FeCu", "space_group": "P4/mmm", "property": "plasma frequency and Fermi velocity", "method": {"name": "r²SCAN", "program": "The DFT code and BoltzTraP2 26.3.1", "known_error": "In our tests on 28 metals, its plasma frequencies missed the measured ones by 13% in the median and were mostly too high, most of all in the magnets Fe and FeSn, at 1.7 and 2.6 times the measured."}, "notes": ["BoltzTraP2 interpolated the bands from 242 irreducible k-points. The sums over the Fermi surface are at 300 K, without spin–orbit coupling. The plasma frequency is Drude's, unscreened. All electrons are taken to have one mean free path λ, which isn't calculated. Correlations that make electrons heavier are left out.", "These are the figures of the magnetic order that is given, and can change much with that order.", "The remaining notes are on the crystal's structure and ground state.", "r²SCAN puts the magnetic metals Cr, Fe and Co too low in energy beside many of their compounds, so one that has been made can seem unstable, most of all where that element is among its competing phases.", "r²SCAN can give a metal moments that are too large, or that the real one lacks, and can choose the wrong order."], "values": {"plasma_frequency_eV": 2.92, "rms_fermi_velocity_1e5_m_per_s": 2.75, "resistivity_times_mean_free_path_1e-16_ohm_m2": 17.6, "lowest_plasma_frequency_eV": 1.4, "highest_plasma_frequency_eV": 3.44, "resistivity_times_mean_free_path_along_best_axis_1e-16_ohm_m2": 13.2, "resistivity_times_mean_free_path_along_worst_axis_1e-16_ohm_m2": 51.3}, "structure": {"cell": {"a": 3.212, "c": 11.539}, "sites": [["Sc", "2g", 0, 0, 0.3615], ["Sc", "2h", 0.5, 0.5, 0.1343], ["Fe", "1a", 0, 0, 0], ["Cu", "1d", 0.5, 0.5, 0.5]], "relaxed_in": "r²SCAN", "starting_structure": "a calculated one from the Alexandria database"}, "ground_state": {"method": "r²SCAN", "program": "dft", "energy_above_hull_meV_per_atom": 96, "magnetic_order": "antiferromagnetic"}, "notes_on_the_results": {"notes": ["The plasma frequency is 3.44 eV in the ab plane and 1.40 along c, with a root mean square of 2.92. On their own k-mesh, these sums have 0.86 states per eV and atom at the Fermi level.", "The resistivity times λ is 13.2 × 10⁻¹⁶ Ω m² in the ab plane and 51.3 along c, with a harmonic mean of 17.6."]}, "run_times": {"this_property": ["r²SCAN single point with band energies, 5 runs (12 atoms, 484 k-points, spin-polarised): from 32 s (bands at 55 k-points) to 52 s (bands at 320 k-points) on 16 vCPUs (AMD EPYC), summing to 3.6 min.", "BoltzTraP2, band interpolation and Boltzmann transport, 3 runs (12 atoms, 22 bands): from 4 s (55 irreducible k-points) to 6 s (242 irreducible k-points) on 4 vCPUs (AMD EPYC), summing to 15 s.", "Together these used 59 vCPU-minutes."]}}